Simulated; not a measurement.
{"formula": "Bi3InSn2Se8", "space_group": "C2/m", "property": "surface energy and band edges", "of": {"face": "(1 0 0)", "termination": "Sn, with 2 Se at 1.49 Å beneath it as cut"}, "method": {"name": "r²SCAN+rVV10 on a slab, with HSE06 for the band edges that are marked so", "program": "dft", "known_error": "In our tests on ten faces, ionisation energies were on average 0.4 eV off in HSE06 and 0.8 in r²SCAN, and up to 1.1 and 1.7 too low (MgO), and seven faces' affinities 0.3 and 0.4 eV off on average, and up to 0.9 and 1.2; the surface energy is untested."}, "notes": ["The band edges are the crystal's own, and leave out the face's states in the gap.", "The cut isn't flat, but goes round some atoms.", "The cut breaks 6.3 Bi–Se (3.09 Å) bonds per nm², besides 6.3 Sn–Se (3.27 Å) contacts, for the two new faces together.", "The slab is bare and stoichiometric. A learned potential (PET-OMat) chose its cut and starting positions, from which r²SCAN+rVV10 relaxed it, with its middle held. A reconstruction may have been missed.", "The remaining notes are on the crystal's structure and ground state.", "Without spin–orbit coupling, the gap in r²SCAN+rVV10 of a compound of Pb, Bi or Po can be far wider than the real one, as it is in PbTe and Bi₂Te₃.", "With spin–orbit coupling a gap in r²SCAN+rVV10 is usually too narrow, so it needn't be nearer the real one than the gap without."], "caution": "Some of these results are doubtful; see the notes after them.", "values": {"surface_energy_J_per_m2": 0.38, "ionisation_energy_eV": 4.66, "electron_affinity_eV": 4.19, "ionisation_energy_hse06_eV": 4.74, "electron_affinity_hse06_eV": 4.09, "gap_at_face_eV": 0.2, "empty_surface_states_below_conduction_bottom_eV": 0.27, "tensile_surface_stress_averaged_over_directions_N_per_m": 0.4, "outer_atoms_move_out_from_slab_middle_A": {"Sn": -0.28}}, "structure": {"cell": {"a": 13.636, "b": 4.123, "c": 15.429, "beta": 114.09}, "sites": [["Bi", "2a", 0, 0, 0], ["Bi", "4i", 0.3495, 0, 0.1396], ["In", "2d", 0, 0.5, 0.5], ["Sn", "4i", 0.2819, 0, 0.6428], ["Se", "4i", 0.0028, 0, 0.1918], ["Se", "4i", 0.1184, 0, 0.4648], ["Se", "4i", 0.3354, 0, 0.9365], ["Se", "4i", 0.3397, 0, 0.3209]], "relaxed_in": "r²SCAN+rVV10", "starting_structure": "a calculated one from the Open Quantum Materials Database", "slab": {"atoms": 42, "thickness_A": 18.7, "surface_cell": {"a": 4.12, "b": 15.43, "gamma": 90.0}}}, "ground_state": {"method": "r²SCAN+rVV10", "program": "dft", "energy_above_hull_meV_per_atom": 8, "magnetic_order": "none"}, "notes_on_the_results": {"notes": ["The values leave out spin–orbit coupling, which takes the crystal's gap from 0.47 to 0.00 eV, and can move both band edges. If it inverts the bands, the real face may have states that cross the gap.", "The remaining notes are on the crystal's structure and ground state.", "Spin–orbit coupling takes the ground state's density of states at the Fermi level from 0.00 to 0.03 per eV per atom."]}, "run_times": {"this_property": ["The learned potential PET-OMat, first guess at the structure, which DFT may not use (14 atoms): 9 s on 4 vCPUs (Intel Xeon).", "The learned potential PET-OMat, screening and relaxations of candidate slabs, 4 runs (at most 128 atoms): from 54 s (1 face) to 13 min (15 faces) on 16 vCPUs, summing to 17 min.", "r²SCAN+rVV10 relaxation in a fixed cell, 6 runs (cell with vacuum): from 42 s (28 atoms, 12 k-points, 7 steps) to 2.6 min (84 atoms, 6 k-points, 6 steps) on 16 vCPUs (AMD EPYC), summing to 10 min.", "r²SCAN+rVV10 single point, 12 runs: from 13 s (14 atoms, 84 k-points) to 2.2 min (28 atoms, 112 k-points, cell with vacuum) on 16 vCPUs (AMD EPYC), summing to 12 min.", "r²SCAN+rVV10 single point, 3 runs: from 14 s (14 atoms, 84 k-points) to 60 s (14 atoms, 560 k-points) on 16 vCPUs (AMD EPYC), summing to 89 s.", "r²SCAN+rVV10 single point with band energies, 4 runs: from 10 s (14 atoms, 64 k-points, bands at 1 k-point) to 6.6 min (126 atoms, 6 k-points, bands at 14 k-points, cell with vacuum) on 16 vCPUs (AMD EPYC), summing to 12 min.", "r²SCAN+rVV10 single point with band energies (14 atoms, 40 k-points, bands at 1 k-point): 17 s on 4 vCPUs (AMD EPYC).", "HSE06 single point with band energies (14 atoms, 40 k-points, bands at 4 k-points): 55 s on 32 vCPUs (Intel Xeon).", "HSE06 single point, 2 runs (cell with vacuum): 3.2 min (28 atoms, 8 k-points) and 4.3 min (56 atoms, 4 k-points) on 16 vCPUs (AMD EPYC).", "Together these used 17 vCPU-hours.", "These runs were for 4 cuts of its faces together."]}}